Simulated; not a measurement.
{"series": "Ions by the loss of F from NbF₃₋ₙClₙ, in the gas", "what_changes": "the number of F ligands that Cl replaces, n", "about": "These values are gathered from the members' own records, and the series may have further members that aren't given here. A pair of members is compared in the methods that have both. The methods disagree on it if two put it in opposite orders, each by more than any stated margin, and it's otherwise too close to tell if one is within that margin. Signs are counted likewise. A percentage is null where the mean size is within the margin. Agreement between methods doesn't show that they're right.", "quantities": [{"quantity": "the threshold at 0 K of dissociative attachment, with the electron on what is lost, in eV", "methods_and_checks": ["A threshold is the least energy that an electron has to bring for the parts at rest, with no barrier or resonance calculated, and a negative one means that the step gives out energy. Single points in PySCF, in a triple-zeta basis with diffuse functions (quadruple zeta for CCSD(T)), on ωB97X-D3(BJ) structures, with a shared spin–orbit shift and, unless the value is vertical, zero-point energy. A member may never have been made. Each ion has the lowest form that any start reached. Other isomers weren't searched for, and may lie lower. Thresholds of attachment aren't checked against measurements."], "members": [{"member": "e⁻ + NbF3 → NbF2 + F⁻", "note": "The singlet of NbF3 lies too close to its triplet to be sure of its spin.", "ωB97M-V": 2.39, "PBE0-D3(BJ)": 2.36, "r²SCAN-D4": 2.46, "B2GP-PLYP-D3(BJ)": 2.32, "CCSD(T)": 2.32}, {"member": "e⁻ + NbF2Cl → NbFCl + F⁻", "ωB97M-V": 2.58, "PBE0-D3(BJ)": 2.55, "r²SCAN-D4": 2.63, "B2GP-PLYP-D3(BJ)": 2.51, "CCSD(T)": 2.52}, {"member": "e⁻ + NbFCl2 → NbCl2 + F⁻", "ωB97M-V": 2.53, "PBE0-D3(BJ)": 2.51, "r²SCAN-D4": 2.6, "B2GP-PLYP-D3(BJ)": 2.46, "CCSD(T)": 2.46}], "agreement": {"margin": 0.05, "all methods": {"on_each_member's_sign": {"agree": 3, "disagree": 0}, "on_each_pair's_order": {"agree": 2, "disagree": 0, "too_close_to_tell": 1}}, "PBE0-D3(BJ) against ωB97M-V": {"on_each_member's_sign": {"agree": 3, "disagree": 0}, "on_each_pair's_order": {"agree": 2, "disagree": 0, "too_close_to_tell": 1}, "mean_difference": -0.0267, "mean_absolute_difference_as_percent_of_the_mean_size": 1.1, "mean_absolute_difference_in_changes_between_members_as_percent_of_their_mean_size": 5.3}, "r²SCAN-D4 against ωB97M-V": {"on_each_member's_sign": {"agree": 3, "disagree": 0}, "on_each_pair's_order": {"agree": 2, "disagree": 0, "too_close_to_tell": 1}, "mean_difference": 0.0633, "mean_absolute_difference_as_percent_of_the_mean_size": 2.5, "mean_absolute_difference_in_changes_between_members_as_percent_of_their_mean_size": 10.5}, "B2GP-PLYP-D3(BJ) against ωB97M-V": {"on_each_member's_sign": {"agree": 3, "disagree": 0}, "on_each_pair's_order": {"agree": 2, "disagree": 0, "too_close_to_tell": 1}, "mean_difference": -0.07, "mean_absolute_difference_as_percent_of_the_mean_size": 2.8, "mean_absolute_difference_in_changes_between_members_as_percent_of_their_mean_size": 0.0}, "CCSD(T) against ωB97M-V": {"on_each_member's_sign": {"agree": 3, "disagree": 0}, "on_each_pair's_order": {"agree": 2, "disagree": 0, "too_close_to_tell": 1}, "mean_difference": -0.0667, "mean_absolute_difference_as_percent_of_the_mean_size": 2.7, "mean_absolute_difference_in_changes_between_members_as_percent_of_their_mean_size": 5.3}}}, {"quantity": "the threshold at 0 K of dissociative ionisation, in eV", "methods_and_checks": ["A threshold is the least energy that an electron has to bring for the parts at rest, with no barrier or resonance calculated, and a negative one means that the step gives out energy. Single points in PySCF, in a triple-zeta basis with diffuse functions (quadruple zeta for CCSD(T)), on ωB97X-D3(BJ) structures, with a shared spin–orbit shift and, unless the value is vertical, zero-point energy. A member may never have been made. Each ion has the lowest form that any start reached. Other isomers weren't searched for, and may lie lower. The check that follows covers only the members that are marked as within it. On 16 measured thresholds of dissociative ionisation (of halomethanes, three hydrides and three carbonyls), ωB97M-V is off by a mean of 0.25 eV (2.1%), which passes the limit of 3% that was set beforehand, as do its trends."], "members": [{"member": "e⁻ + NbF3 → NbF2⁺ + F + 2 e⁻", "note": "The singlet of NbF3 lies too close to its triplet to be sure of its spin.", "ωB97M-V": 13.65, "PBE0-D3(BJ)": 13.69, "r²SCAN-D4": 14.03, "B2GP-PLYP-D3(BJ)": 13.76, "CCSD(T)": 13.82}, {"member": "e⁻ + NbF2Cl → NbFCl⁺ + F + 2 e⁻", "ωB97M-V": 13.89, "PBE0-D3(BJ)": 13.86, "r²SCAN-D4": 14.09, "B2GP-PLYP-D3(BJ)": 13.95, "CCSD(T)": 14.04}, {"member": "e⁻ + NbFCl2 → NbCl2⁺ + F + 2 e⁻", "ωB97M-V": 13.9, "PBE0-D3(BJ)": 13.77, "r²SCAN-D4": 13.89, "B2GP-PLYP-D3(BJ)": 13.84, "CCSD(T)": 13.94}], "agreement": {"margin": 0.05, "all methods": {"on_each_member's_sign": {"agree": 3, "disagree": 0}, "on_each_pair's_order": {"agree": 1, "disagree": 1, "too_close_to_tell": 1}}, "PBE0-D3(BJ) against ωB97M-V": {"on_each_member's_sign": {"agree": 3, "disagree": 0}, "on_each_pair's_order": {"agree": 2, "disagree": 0, "too_close_to_tell": 1}, "mean_difference": -0.04, "mean_absolute_difference_as_percent_of_the_mean_size": 0.5, "mean_absolute_difference_in_changes_between_members_as_percent_of_their_mean_size": 68.0}, "r²SCAN-D4 against ωB97M-V": {"on_each_member's_sign": {"agree": 3, "disagree": 0}, "on_each_pair's_order": {"agree": 1, "disagree": 1, "too_close_to_tell": 1}, "mean_difference": 0.19, "mean_absolute_difference_as_percent_of_the_mean_size": 1.4, "mean_absolute_difference_in_changes_between_members_as_percent_of_their_mean_size": 156.0}, "B2GP-PLYP-D3(BJ) against ωB97M-V": {"on_each_member's_sign": {"agree": 3, "disagree": 0}, "on_each_pair's_order": {"agree": 2, "disagree": 0, "too_close_to_tell": 1}, "mean_difference": 0.0367, "mean_absolute_difference_as_percent_of_the_mean_size": 0.6, "mean_absolute_difference_in_changes_between_members_as_percent_of_their_mean_size": 68.0}, "CCSD(T) against ωB97M-V": {"on_each_member's_sign": {"agree": 3, "disagree": 0}, "on_each_pair's_order": {"agree": 2, "disagree": 0, "too_close_to_tell": 1}, "mean_difference": 0.12, "mean_absolute_difference_as_percent_of_the_mean_size": 0.9, "mean_absolute_difference_in_changes_between_members_as_percent_of_their_mean_size": 52.0}}}, {"quantity": "the threshold at 0 K of dissociative attachment, with the electron on what remains, in eV", "methods_and_checks": ["A threshold is the least energy that an electron has to bring for the parts at rest, with no barrier or resonance calculated, and a negative one means that the step gives out energy. Single points in PySCF, in a triple-zeta basis with diffuse functions (quadruple zeta for CCSD(T)), on ωB97X-D3(BJ) structures, with a shared spin–orbit shift and, unless the value is vertical, zero-point energy. A member may never have been made. Each ion has the lowest form that any start reached. Other isomers weren't searched for, and may lie lower. Thresholds of attachment aren't checked against measurements."], "members": [{"member": "e⁻ + NbF3 → NbF2⁻ + F", "note": "The singlet of NbF3 lies too close to its triplet to be sure of its spin.", "ωB97M-V": 4.61, "PBE0-D3(BJ)": 4.76, "r²SCAN-D4": 5.04, "B2GP-PLYP-D3(BJ)": 4.68, "CCSD(T)": 4.55}, {"member": "e⁻ + NbF2Cl → NbFCl⁻ + F", "note": "The methods disagree on the spin of NbFCl⁻: the quintet is lower in PBE0-D3(BJ) and r²SCAN-D4, by up to 0.17 eV. The relaxed NbFCl⁻ is taken as the triplet in every method.", "ωB97M-V": 4.66, "PBE0-D3(BJ)": 4.84, "r²SCAN-D4": 5.12, "B2GP-PLYP-D3(BJ)": 4.73, "CCSD(T)": 4.63}, {"member": "e⁻ + NbFCl2 → NbCl2⁻ + F", "note": "The methods disagree on the spin of NbCl2⁻: the quintet is lower in PBE0-D3(BJ) and r²SCAN-D4, by up to 0.48 eV. The relaxed NbCl2⁻ is taken as the triplet in every method. The methods disagree on the spin of NbCl2⁻: the singlet is lower in r²SCAN-D4, by up to 0.03 eV. The relaxed NbCl2⁻ is taken as the triplet in every method.", "ωB97M-V": 4.4, "PBE0-D3(BJ)": 4.64, "r²SCAN-D4": 4.95, "B2GP-PLYP-D3(BJ)": 4.51, "CCSD(T)": 4.43}], "agreement": {"margin": 0.05, "all methods": {"on_each_member's_sign": {"agree": 3, "disagree": 0}, "on_each_pair's_order": {"agree": 2, "disagree": 0, "too_close_to_tell": 1}}, "PBE0-D3(BJ) against ωB97M-V": {"on_each_member's_sign": {"agree": 3, "disagree": 0}, "on_each_pair's_order": {"agree": 2, "disagree": 0, "too_close_to_tell": 1}, "mean_difference": 0.19, "mean_absolute_difference_as_percent_of_the_mean_size": 4.2, "mean_absolute_difference_in_changes_between_members_as_percent_of_their_mean_size": 34.6}, "r²SCAN-D4 against ωB97M-V": {"on_each_member's_sign": {"agree": 3, "disagree": 0}, "on_each_pair's_order": {"agree": 2, "disagree": 0, "too_close_to_tell": 1}, "mean_difference": 0.48, "mean_absolute_difference_as_percent_of_the_mean_size": 10.5, "mean_absolute_difference_in_changes_between_members_as_percent_of_their_mean_size": 46.2}, "B2GP-PLYP-D3(BJ) against ωB97M-V": {"on_each_member's_sign": {"agree": 3, "disagree": 0}, "on_each_pair's_order": {"agree": 2, "disagree": 0, "too_close_to_tell": 1}, "mean_difference": 0.0833, "mean_absolute_difference_as_percent_of_the_mean_size": 1.8, "mean_absolute_difference_in_changes_between_members_as_percent_of_their_mean_size": 15.4}, "CCSD(T) against ωB97M-V": {"on_each_member's_sign": {"agree": 3, "disagree": 0}, "on_each_pair's_order": {"agree": 2, "disagree": 0, "too_close_to_tell": 1}, "mean_difference": -0.02, "mean_absolute_difference_as_percent_of_the_mean_size": 0.9, "mean_absolute_difference_in_changes_between_members_as_percent_of_their_mean_size": 34.6}}}]}